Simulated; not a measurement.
{"title": "A matched pair for the selective deposition of Mo: Mo(CO)₆, with pyrrole as the inhibitor, on Mo(110) and on Si₃N₄", "precursor": "Mo(CO)₆ [hexacarbonylmolybdenum]", "inhibitor": "pyrrole", "co-reactant": "H₂ [hydrogen]", "series": ["Selective deposition: Mo(CO)₆ [hexacarbonylmolybdenum], after each inhibitor, on two surfaces. The first is bare Mo(110), and the second is amorphous Si₃N₄ with 4.3 NH₂ and 4.3 NH per nm²"], "method": "Plane-wave PAW DFT, on periodic slabs. Learned potentials quenched any glass and proposed the poses and paths, and r²SCAN+rVV10 refined the lowest, so it gives the structures, bond lengths and charges. The other functionals' energies are single points on those structures, with hybrids only where the slab has a gap. A lower pose or path may exist, and only a few sorts of first reaction were searched. On a layer those were up to three sorts at what is left of the surface, and one attack on the inhibitor.", "known_errors": "Such calculations failed our test of whether they predict a measured selectivity. A kinetic rule, which we fixed beforehand, turned their energies into a call of growth on one surface, on the other, or with no selectivity. It was right for 22 of 50 published cases (44%), where always saying “no selectivity” is right for 25. Of the 25 selective cases it got 6 and had 3 backwards, and it called 9 of the other 25 selective. Where all the functionals agreed it was right for 19 of 38. On 24 further cases it got 11, as does that same guess. This tests the slabs, the energies and that rule together, and says nothing of any one energy's accuracy. The simpler comparisons of rates that are given here weren't tested themselves, and neither they nor the methods' agreement should be read as a forecast of whether or where a film grows. Each surface is one small, ideal patch, which is taken to stay as it is. A rate is that of the most reactive site that was found, however scarce, so a face with few such sites can seem as reactive as one with many. Steps, grain boundaries, dirt, later reactions, the precursor's decomposition in the gas and the growth of nuclei are left out, so a ratio of first steps' rates isn't a film's selectivity. This method's transition states missed our check against measurements: r²SCAN+rVV10 put 18 of 19, mostly of small molecules on silicon and metals, lower against the gas than experiments do, and was off by 0.38 eV on average (76% of their mean size, or 3.7 decades in a rate at 250 °C), and rev-vdW-DF2 by 0.30 eV (59%). A second check judged r²SCAN+rVV10's mean errors by pass marks that we fixed beforehand. Its measurements are mostly of small molecules, and its desorptions mostly of weakly bound ones, near 200 K. The 55 free-energy barriers to desorption from metals were 22% off, mostly too high, which passes, but is no better than guessing one value for all (rev-vdW-DF2 was 30% off, mostly too low, and misses). Without Au and Ag r²SCAN+rVV10's error is 32%, which would miss. The 31 on bare oxides and graphite were 18% off, which passes (rev-vdW-DF2 was 29% off, and misses). The 20 prefactors of desorption were 1.5 decades off, mostly too high, which only just passes, but is no better than guessing one value for all. The 16 free-energy barriers to a first reaction on metals were 26% off, mostly too low, which misses (rev-vdW-DF2 was 26% off, mostly too low, and misses). The 14 free-energy barriers to a layer's decomposition on metals were 51% off, mostly too high, which misses, and is no better than guessing one value for all (rev-vdW-DF2 was 50% off, and misses). The worst was four times too high, in a perfect layer that left its fragments no free site, and 3 more layers gave no value. The 10 chances that a precursor reacts at a collision were 4.2 decades off, too high in 8, which misses, and is no better than guessing one value for all (rev-vdW-DF2 was 4.0 decades off, too high in 8, and misses). About half of those references are our estimates from the dose that saturates a face, whereas the calculation is for its best site. The 12 chances that H₂ or CH₄ reacts at a collision with a metal were 1.6 decades off, too high in 12, which passes (rev-vdW-DF2 was 1.0 decades off, too high in 10, and passes). The 43 full layers' densities were 27% off, which misses. On metals the outcome was right for 42 of 43 molecules that react on heating, and 18 of 27 that leave whole, which misses. Another 5 of its slowest cases hadn't ended. No rate was checked for a precursor of Mo, Ru or Hf, on a native oxide, or for any precursor on a layer. The Si₃N₄ slab isn't in its lowest form. The values here count from the slab as it was prepared, unless they say otherwise.", "definitions": "Energies are electronic ones, in eV, with no zero-point term. A binding energy, a top and a reaction energy count from the surface and the molecule apart, and are negative where they lie lower. A reaction's top is its highest saddle, or what stands in for one, and its products may lie higher still. Its barrier is that top above the whole molecule's bound state, as it's given. No barrier was searched between that state and the gas or a path's start, so the desorption barrier is taken as the binding's size. A reaction's values are those of the site where its path was followed, and its product may lie lower at another. A table of the fastest reaction's rates takes each method's own fastest at each temperature. But on a layer each reaction's way in from the gas was followed too, and gives the top where it's the harder step. A layer's loss counts from the intact layer, with any co-reactant apart. It's that of one of the better-held molecules, so a weaker one may go sooner, and the last ones later. A method that has no value for it is given r²SCAN+rVV10's in the fates. Those and the uptakes are a freshly dosed layer's, before any co-reactant. A star marks what is bound to the surface, and ·H a molecule or ligand that has taken up a hydrogen.", "rates": {"about": "Rates are by transition-state theory, from each named method's energies on r²SCAN+rVV10's structures, with a value for each temperature. The spread is the range of the methods' logarithms. rev-vdW-DF2 and optB88-vdW are close kin, so their agreement shows little. Gases are ideal, with their translation, rigid rotation, symmetry number and spin. Calculated vibrations are r²SCAN+rVV10's harmonic ones, of the whole molecule and of the surface's light atoms that it engages. A small imaginary one counts as real, and any under 50 cm⁻¹ is raised to that. Estimated vibrations come from a rule of ours, which turns a gas's rigid motions into soft vibrations and is fitted to calculated ones, so their prefactors are only typical ones. On 919 calculated states, most of them outside that fit, it misses the free energy's thermal part by 12% on average (about 13-fold in a rate at 280 °C), and by far more with bulky ligands, so it's shifted to match a like calculated state where there is one. For a bulky precursor that is bonded or reacting on an insulator's layer, that shift instead comes from fits of ours to how tightly its structure is held, made on about 4,000 calculated states. With each face left out in turn, they miss those states' thermal part by 5% on average (about threefold in a rate at 250 °C). They're less sure in the most crowded states, and at a top that is no saddle. On a conductor's layer the same fits are used, and are less sure, since they were made on insulators. They're corrected there by half of their mean miss on the clean face, for that precursor or else for others. Every site is taken to cover 0.2 nm², to match the calculated one, to ignore its neighbours and to trap each molecule that strikes it while it's empty. Desorption follows from that by detailed balance. “At once” marks a constant over kT/h, about 10¹³ s⁻¹, where this theory fails and no spread is given. A reaction's rate is how fast an unreacted site is converted for good, if that were its only reaction. A product can fall back until its by-product leaves, or until a further step uses it up, which is assumed to take a second. Only the time that a site spends unreacted is counted, so a rate can exceed that step's. A layer's group that leaves as a molecule counts as lost only once it's in the gas. An H atom that splits off an arriving molecule on a metal is assumed not to return. The rate includes the wait for a molecule, so it can't exceed the collisions, and methods that all reach that limit may still differ on the barrier. Tunnelling, other conformers and a weakly bound molecule's free gliding are left out, so the spread isn't the whole error. These are single steps on an ideal face, and not rates of growth.", "celsius": [150, 250, 350], "pressures_Pa": {"precursor": 10, "inhibitor": 100, "co-reactant": 100}}, "surfaces": {"Mo(110)": {"is": "bare Mo(110)", "work_function_eV": {"r²SCAN+rVV10": 4.74}}, "Si₃N₄": {"is": "amorphous Si₃N₄ with 4.3 NH₂ and 4.3 NH per nm²", "note": "This is one patch of 1.2 nm² of one glass, whose sites differ from each other and from other patches'. Its top has tetrahedra that share an edge, which may be unusually reactive.", "slab's_band_edges_from_the_vacuum_eV": {"r²SCAN+rVV10": {"highest_filled": -4.53, "lowest_empty": -0.76}, "HSE06-D3(BJ)": {"highest_filled": -5.15, "lowest_empty": -0.75}}}}, "precursor_on_the_clean_surfaces": {"Mo(110)": {"cell": "1.12 nm², 64 atoms before the gas, 3×3 k-points and 540 eV", "doubts": ["Some of these results are doubtful; see the notes after them."], "whole_molecule": {"held_by": "9 bonds between its C and the face's Mo, 4 bonds between its Mo and the face's Mo and 5 bonds between its O and the face's Mo", "shortest_distances_Å": {"its C to the face's Mo": 2.02, "its Mo to the face's Mo": 2.69, "its O to the face's Mo": 2.12}, "its_most_stretched_bond": "Mo–C, by 22%", "bader_charge_of_the_bound_molecule_e": -3.18, "binding_energy_eV": {"r²SCAN+rVV10": -5.35, "rev-vdW-DF2": -4.77, "optB88-vdW": -4.51, "spread": "0.84 eV (16%)"}, "vibrations": "calculated", "desorption": {"log10_prefactor_per_second_at_250_C": 20.0, "log10_rate_constant_per_second": {"r²SCAN+rVV10": [-44.3, -32.0, -23.7], "rev-vdW-DF2": [-37.4, -26.4, -19.0], "optB88-vdW": [-34.3, -23.9, -16.9], "spread": [10.0, 8.1, 6.8]}}}, "fastest_reaction_by_r²SCAN+rVV10_at_250_C": {"equation": "Mo(CO)₆ → Mo(CO)₅* + CO*", "doubts": ["Some of these results are doubtful; see the notes after them."], "sort": "scission of its Mo–CO bond", "lengths_at_its_top_Å": {"Mo–C, parting": 2.7}, "bader_charge_of_the_gas's_atoms_at_its_end_e": -3.06, "barrier_eV": {"r²SCAN+rVV10": 0.04, "rev-vdW-DF2": 0.15, "optB88-vdW": 0.19, "spread": "0.15 eV"}, "top_eV": {"r²SCAN+rVV10": -5.31, "rev-vdW-DF2": -4.62, "optB88-vdW": -4.32, "spread": "0.99 eV (19%)"}, "reaction_energy_eV": {"r²SCAN+rVV10": -5.92, "rev-vdW-DF2": -5.3, "optB88-vdW": -5.03, "spread": "0.89 eV (15%)"}, "vibrations": "calculated", "log10_prefactor_per_second_at_250_C": 12.5, "notes_on_the_results": {"doubts": ["One of its bonds parts where no saddle was located, so its saddle is that of another stage.", "Its reaction energy is that of a lower form of the product, to which no way was calculated."]}}, "log10_rate_of_the_fastest_reaction_per_site_per_second": {"r²SCAN+rVV10": [4.2, 4.1, 4.1], "rev-vdW-DF2": [4.2, 4.1, 4.1], "optB88-vdW": [4.2, 4.1, 4.1], "spread": [0.0, 0.0, 0.0]}, "notes_on_the_results": {"doubts": ["The bound molecule has a bond far longer than in the gas (Mo–C, by 22%), so it's only loosely called whole."]}}, "Si₃N₄": {"cell": "1.16 nm², 105 atoms before the gas, 1×1 k-points and 540 eV", "whole_molecule": {"held_by": "1 hydrogen bond between its O and the face's H", "shortest_distances_Å": {"its O to the face's H": 2.25}, "bader_charge_of_the_bound_molecule_e": -0.04, "binding_energy_eV": {"r²SCAN+rVV10": -0.55, "rev-vdW-DF2": -0.41, "optB88-vdW": -0.62, "HSE06-D3(BJ)": -0.67, "ωB97M-V": -0.6, "spread": "0.26 eV (47%)"}, "vibrations": "calculated", "desorption": {"log10_prefactor_per_second_at_250_C": 16.8, "log10_rate_constant_per_second": {"r²SCAN+rVV10": [11.6, 12.6, "at once"], "rev-vdW-DF2": ["at once", "at once", "at once"], "optB88-vdW": [10.7, 11.9, 12.7], "HSE06-D3(BJ)": [10.1, 11.4, 12.3], "ωB97M-V": [10.9, 12.1, 12.8]}}}, "fastest_reaction_by_r²SCAN+rVV10_at_250_C": {"equation": "Mo(CO)₆ → Mo(CO)₅* + CO", "sort": "loss of its CO to the gas", "lengths_at_its_top_Å": {"Mo–C, parting": 2.66, "Mo–N, forming": 2.89}, "barrier_eV": {"r²SCAN+rVV10": 1.09, "rev-vdW-DF2": 1.07, "optB88-vdW": 1.05, "HSE06-D3(BJ)": 1.16, "ωB97M-V": 1.17, "spread": "0.12 eV (11%)"}, "top_eV": {"r²SCAN+rVV10": 0.54, "rev-vdW-DF2": 0.66, "optB88-vdW": 0.43, "HSE06-D3(BJ)": 0.49, "ωB97M-V": 0.57, "spread": "0.23 eV (43%)"}, "reaction_energy_with_the_by_product_in_the_gas_eV": {"r²SCAN+rVV10": -0.04, "rev-vdW-DF2": 0.04, "optB88-vdW": -0.15, "HSE06-D3(BJ)": -0.2, "ωB97M-V": -0.19, "spread": "0.24 eV"}, "desorption_barrier_of_the_by_product_eV": {"r²SCAN+rVV10": 0.32, "rev-vdW-DF2": 0.29, "optB88-vdW": 0.37, "HSE06-D3(BJ)": 0.35, "ωB97M-V": 0.32, "spread": "0.08 eV (25%)"}, "vibrations": "calculated", "log10_prefactor_per_second_at_250_C": 12.6}, "log10_rate_of_the_fastest_reaction_per_site_per_second": {"r²SCAN+rVV10": [-7.6, -6.2, -5.2], "rev-vdW-DF2": [-9.0, -7.4, -6.2], "optB88-vdW": [-6.2, -5.1, -4.3], "HSE06-D3(BJ)": [-6.9, -5.7, -4.8], "ωB97M-V": [-7.9, -6.4, -5.4], "spread": [2.8, 2.3, 1.9]}, "other_reactions": [{"equation": "Mo(CO)₆ → MoC₆O₆(NH₂)*, with what it took from the face in brackets", "doubts": ["Some of these results are doubtful; see the notes after them."], "r²SCAN+rVV10": {"reaction_energy_eV": -0.6}, "notes_on_the_results": {"doubts": ["Its reaction energy is that of a lower form of the product, to which no way was calculated."]}}]}}, "inhibitor_on_the_clean_surfaces": {"Mo(110)": {"cell": "1.12 nm², 64 atoms before the gas, 3×3 k-points and 510 eV", "whole_molecule": {"held_by": "6 bonds between its C and the face's Mo and 1 bond between its N and the face's Mo", "shortest_distances_Å": {"its C to the face's Mo": 2.2, "its N to the face's Mo": 2.2}, "its_most_stretched_bond": "C–C, by 8%", "bader_charge_of_the_bound_molecule_e": -1.02, "binding_energy_eV": {"r²SCAN+rVV10": -2.5, "rev-vdW-DF2": -2.25, "optB88-vdW": -2.12, "spread": "0.38 eV (15%)"}, "vibrations": "calculated", "desorption": {"log10_prefactor_per_second_at_250_C": 18.5, "log10_rate_constant_per_second": {"r²SCAN+rVV10": [-11.2, -5.5, -1.7], "rev-vdW-DF2": [-8.3, -3.2, 0.3], "optB88-vdW": [-6.7, -1.9, 1.4], "spread": [4.5, 3.6, 3.1]}}}, "fastest_reaction_by_r²SCAN+rVV10_at_250_C": {"equation": "pyrrole → C₄H₄N* + H*, by C–H scission", "doubts": ["Some of these results are doubtful; see the notes after them."], "sort": "scission of one of its C–H bonds", "lengths_at_its_top_Å": {"C–H, parting": 1.57}, "bader_charge_of_the_gas's_atoms_at_its_end_e": -1.52, "barrier_eV": {"r²SCAN+rVV10": 0.87, "rev-vdW-DF2": 0.84, "optB88-vdW": 0.89, "spread": "0.05 eV (6%)"}, "top_eV": {"r²SCAN+rVV10": -1.63, "rev-vdW-DF2": -1.42, "optB88-vdW": -1.23, "spread": "0.40 eV (25%)"}, "vibrations": "calculated", "log10_prefactor_per_second_at_250_C": 13.6, "notes_on_the_results": {"doubts": ["By r²SCAN+rVV10 at 250 °C its H could return within a second, so its rate holds only if that H is carried off."]}}, "log10_rate_of_the_fastest_reaction_per_site_per_second": {"r²SCAN+rVV10": [4.7, 5.4, 5.4], "rev-vdW-DF2": [5.0, 5.4, 5.4], "optB88-vdW": [4.5, 5.4, 5.4], "spread": [0.5, 0.0, 0.0]}, "other_reactions": [{"equation": "pyrrole → NC₄H₄* + H*, by N–H scission", "doubts": ["Some of these results are doubtful; see the notes after them."], "notes_on_the_results": {"doubts": ["Its reaction energy is that of a lower form of the product, to which no way was calculated."]}}]}, "Si₃N₄": {"cell": "1.16 nm², 105 atoms before the gas, 1×1 k-points and 510 eV", "whole_molecule": {"held_by": "1 hydrogen bond between its H and the face's N", "shortest_distances_Å": {"its H to the face's N": 2.07}, "bader_charge_of_the_bound_molecule_e": -0.03, "binding_energy_eV": {"r²SCAN+rVV10": -0.79, "rev-vdW-DF2": -0.72, "optB88-vdW": -0.82, "HSE06-D3(BJ)": -0.86, "ωB97M-V": -0.8, "spread": "0.14 eV (18%)"}, "vibrations": "calculated", "desorption": {"log10_prefactor_per_second_at_250_C": 16.2, "log10_rate_constant_per_second": {"r²SCAN+rVV10": [8.0, 9.6, 10.6], "rev-vdW-DF2": [8.8, 10.3, 11.2], "optB88-vdW": [7.7, 9.3, 10.4], "HSE06-D3(BJ)": [7.2, 8.9, 10.1], "ωB97M-V": [7.9, 9.5, 10.5], "spread": [1.6, 1.4, 1.1]}}}, "fastest_reaction_by_r²SCAN+rVV10_at_250_C": {"equation": "pyrrole → NC₄H₄* + H*, by N–H scission, opening one of the face's Si–N bonds", "doubts": ["Its top is the highest structure on the lowest way through all that DFT's search calculated, and may be no true saddle.", "Where a top has no imaginary vibration, its softest one is taken as the reaction's.", "Some of these results are doubtful; see the notes after them."], "sort": "scission of its N–H bond", "lengths_at_its_top_Å": {"N–H, parting": 2.75, "N–Si, parting": 1.87, "H–N, forming": 1.02, "N–Si, forming": 2.72}, "bader_charge_of_the_gas's_atoms_at_its_end_e": -0.45, "barrier_eV": {"r²SCAN+rVV10": 1.15, "rev-vdW-DF2": 1.14, "optB88-vdW": 1.16, "HSE06-D3(BJ)": 1.16, "ωB97M-V": 1.11, "spread": "0.05 eV (4%)"}, "top_eV": {"r²SCAN+rVV10": 0.35, "rev-vdW-DF2": 0.42, "optB88-vdW": 0.34, "HSE06-D3(BJ)": 0.3, "ωB97M-V": 0.31, "spread": "0.12 eV (34%)"}, "vibrations": "calculated", "notes_on_the_results": {"doubts": ["An approximate top stands in for its transition state, so its rate is rough. By r²SCAN+rVV10 at 250 °C its product mostly falls back, so its rate rests on the assumed further step, and would be higher if that is quicker.", "Its top has no imaginary vibration among the atoms that were moved, so it's very flat, or needs more of the face to move."]}}, "log10_rate_of_the_fastest_reaction_per_site_per_second": {"r²SCAN+rVV10": [-4.8, -5.9, -6.8], "rev-vdW-DF2": [-5.9, -7.0, -7.1], "optB88-vdW": [-4.5, -5.5, -6.2], "HSE06-D3(BJ)": [-4.5, -5.8, -6.6], "ωB97M-V": [-4.4, -5.7, -6.6], "spread": [1.5, 1.5, 0.9]}, "other_reactions": [{"equation": "NH₂* + pyrrole → NC₄H₄* + NH₃", "r²SCAN+rVV10": {"reaction_energy_with_the_by_product_in_the_gas_eV": -0.33}}]}}, "inhibitor_layers": {"Mo(110)": {"form": "a layer of C₄H₄N from pyrrole, held by N–Mo and C–Mo bonds (pyrrole → C₄H₄N* + ½ H₂)", "molecules_in_the_cell": 7, "molecules_per_nm2": 4.6, "height_Å": 3.9, "bonds_to_the_face": {"C–Mo": {"for_each_molecule": 3.6, "mean_Å": 2.42}, "N–Mo": {"for_each_molecule": 1.9, "mean_Å": 2.28}}, "share_of_the_face_hidden_from_above": 0.98, "widest_opening_from_above_Å": 0.7, "widest_opening_with_one_missing_Å": 1.6, "energy_of_adding_the_first_eV": {"r²SCAN+rVV10": -2.15, "rev-vdW-DF2": -1.95, "optB88-vdW": -1.84, "spread": "0.31 eV (14%)"}, "notes_on_the_results": {"doubts": ["At 200 °C, with the inhibitor at 100 Pa and what it gives off at 0.1 Pa, this layer's free energy is about 0.4 eV a cell above that of a layer of 6 molecules, by r²SCAN+rVV10 and a lone molecule's thermal terms. So it would fill only with more of the inhibitor, or less of that gas."]}}, "Si₃N₄": {"form": "a layer of C₄H₄N and H from pyrrole, held by N–Si bonds, in which each molecule has opened one of the face's own bonds (pyrrole → C₄H₄N* + H*)", "doubts": ["Some of these results are doubtful; see the notes after them."], "molecules_in_the_cell": 2, "molecules_per_nm2": 1.7, "height_Å": 3.8, "bonds_to_the_face": {"N–Si": {"for_each_molecule": 1.0, "mean_Å": 1.76}}, "share_of_the_face_hidden_from_above": 0.4, "widest_opening_from_above_Å": 6.9, "widest_opening_with_one_missing_Å": 8.5, "face's_protons_left_in_the_cell": {"N–H": 17}, "energy_of_adding_the_first_eV": {"r²SCAN+rVV10": -2.04, "rev-vdW-DF2": -1.89, "optB88-vdW": -2.06, "HSE06-D3(BJ)": -1.98, "ωB97M-V": -2.02, "spread": "0.17 eV (8%)"}, "notes_on_the_results": {"doubts": ["By r²SCAN+rVV10 this form wouldn't be taken up in 100 s at 100 Pa and then stay for a second, between 100 and 300 °C, so the layer may not form.", "The layer that we call full hides 40% of the face, not counting the face's own groups, and has an opening 6.9 Å wide. One more molecule can be added, and only our criterion on its energy stops the layer there.", "Its first molecule's energy is -2.04 eV in r²SCAN+rVV10, where the separate calculation of its reactions on the clean face gave -0.69, at another site or in another pose or cell."]}}}, "precursor_on_a_full_layer": {"Mo(110)": {"cell": "1.54 nm², with 151 atoms in the slab and its layer, 2×2 k-points and a cutoff of 540 eV", "whole_molecule": {"held_by": "no bond or hydrogen bond, going by distances", "shortest_distances_Å": {"its O to an inhibitor's H": 2.42}, "height_of_its_Mo_above_the_undisturbed_layer's_highest_heavy_atom_Å": 2.2, "bader_charge_of_the_bound_molecule_e": -0.04, "binding_energy_eV": {"r²SCAN+rVV10": -0.6, "rev-vdW-DF2": -0.48, "optB88-vdW": -0.7, "spread": "0.22 eV (37%)"}, "vibrations": "estimated", "desorption": {"log10_prefactor_per_second_at_250_C": 16.4, "log10_rate_constant_per_second": {"r²SCAN+rVV10": [10.7, 11.8, 12.5], "rev-vdW-DF2": [12.0, 12.9, "at once"], "optB88-vdW": [9.4, 10.8, 11.6], "spread": [2.6, 2.1, null]}}}, "fastest_reaction_by_r²SCAN+rVV10_at_250_C": {"equation": "[C₄H₄N]* + Mo(CO)₆ → [C₄H₄N]Mo(CO)₅* + CO, where the inhibitor's group is in square brackets", "sort": "an attack at a lone pair of the inhibitor's N", "lengths_at_its_top_Å": {"Mo–C, parting": 3.05, "Mo–N, forming": 3.32}, "barrier_eV": {"r²SCAN+rVV10": 1.03, "rev-vdW-DF2": 1.07, "optB88-vdW": 1.03, "spread": "0.04 eV (4%)"}, "reaction_energy_with_the_by_product_in_the_gas_eV": {"r²SCAN+rVV10": -0.08, "rev-vdW-DF2": 0.08, "optB88-vdW": -0.12, "spread": "0.20 eV"}, "vibrations": "estimated", "log10_prefactor_per_second_at_250_C": 11.7}, "log10_rate_of_the_fastest_reaction_per_site_per_second": {"r²SCAN+rVV10": [-5.7, -4.8, -4.1], "rev-vdW-DF2": [-7.6, -6.3, -5.4], "optB88-vdW": [-4.5, -3.8, -3.3], "spread": [3.1, 2.5, 2.1]}}, "Si₃N₄": "It wasn't calculated, since this layer isn't shown to stay at any of these temperatures, by any of the methods."}, "precursor_on_a_layer_with_one_molecule_missing": {"Mo(110)": "Its search failed, or found no lasting reaction though the full layer's did, so no value is given.", "Si₃N₄": "It wasn't calculated, since this layer isn't shown to stay at any of these temperatures, by any of the methods."}, "comparison": {"about": "These are calculated steps on ideal slabs, and no forecast of whether or where a film grows, even where the methods agree. A rule that we built on such steps called 22 of 50 published cases of selective deposition rightly (44%), where always saying “no selectivity” gets 25. What follows comes from the same states as the rates above. The precursor's uptake is how often an empty site gains it for at least a second. Where the bound molecule stays that long, every collision is assumed to count, less any that a calculated saddle before that state turns back. Otherwise it's the collisions times the chance of its likeliest reaction that leaves its central atom there. It has a range where a product can fall back or carry that atom off, or where the whole molecule, if it ignored its neighbours, would fill most sites but leaves within a second, as the further step that uses that state up takes a second or no time. Where r²SCAN+rVV10 has a by-product leave within that second, its calculated exit is the further step, and gives no range. By our own criterion the inhibitor stays where a lone molecule takes the layer's form within 100 s at 100 Pa, and then can't return to the gas within a second. A form that loses an H to a metal, or an acidic one to a bare metallic nitride's N or a metal's adsorbed O (whose hop to the metal is assumed), stays instead unless it's over 0.2 eV uphill in free energy, with that H adsorbed or gone as H₂ at 0.1 Pa, and always where we lack the H's energy. The layer is then taken to be complete, unless heat removes one of its molecules, or takes one over the top of a scission on a metal (other than a β hydrogen's), within a second, which may only thin it, and the precursor then has no rate. Nor has it where a form that wouldn't last crosses such a top, or loses one of two fragments other than H, sooner than it returns to the gas. Otherwise, where no form stays the surface is taken to be clean, though a few molecules may still break there, and where only another form does, whose layer wasn't calculated, the precursor has no rate. A layer is full by our own cut-off on what a further molecule gains, and a missing molecule's site is as it was before the inhibitor came. Further bonds, cross-links and reactions of a molecule's leftover ligands are left out, and only a few sorts of loss were searched. A form that has given off a by-product is assumed not to return, though on a hydroxylated oxide it might, by taking a neighbouring OH's proton.", "the_inhibitor's_fate": {"Mo(110)": {"note": "These leave out its decomposition, which has no calculated rate.", "r²SCAN+rVV10": ["stays but may not fill its layer", "stays but may not fill its layer", "stays but may not fill its layer"], "rev-vdW-DF2": ["stays but may not fill its layer", "stays but may not fill its layer", "stays but may not fill its layer"], "optB88-vdW": ["stays but may not fill its layer", "stays but may not fill its layer", "stays but may not fill its layer"]}, "Si₃N₄": {"r²SCAN+rVV10": ["doesn't stay by the paths that were found", "doesn't stay by the paths that were found", "doesn't stay by the paths that were found"], "rev-vdW-DF2": ["doesn't stay by the paths that were found", "doesn't stay by the paths that were found", "doesn't stay by the paths that were found"], "optB88-vdW": ["doesn't stay by the paths that were found", "doesn't stay by the paths that were found", "doesn't stay by the paths that were found"], "HSE06-D3(BJ)": ["doesn't stay by the paths that were found", "doesn't stay by the paths that were found", "doesn't stay by the paths that were found"], "ωB97M-V": ["doesn't stay by the paths that were found", "doesn't stay by the paths that were found", "doesn't stay by the paths that were found"]}}, "log10_of_the_precursor's_uptake_on_Mo(110)_over_that_on_Si₃N₄": {"without the inhibitor": {"r²SCAN+rVV10": [11.8, 10.3, 9.3], "rev-vdW-DF2": [13.2, 11.5, 10.3], "optB88-vdW": [10.4, 9.2, 8.4], "spread": [2.8, 2.3, 1.9]}}, "at_250_C": {"the inhibitor": "By r²SCAN+rVV10, on Mo(110) the inhibitor stays but may not fill its layer, and on Si₃N₄ it doesn't stay by the paths that were found. On Mo(110) the full layer's free energy is about 0.4 eV a cell above that of 5 of its 7 molecules, with its by-product at 0.1 Pa, so it may not fill. On Mo(110) no rate is given for the layer's loss by heat or H₂. On Si₃N₄ the inhibitor's own barrier is rough, as its top is no saddle. The film's own surface is like Mo(110), so in this model further doses of the inhibitor would fare on the film as they do there.", "without the inhibitor": "By r²SCAN+rVV10, on Mo(110) the precursor binds by 5.4 eV and stays, and is assumed to be taken up at every collision, which is an upper limit, as any barrier on its way in is left out. On Mo(110) its bound state already has a bond far longer than in the gas, and so is partly reacted. On Si₃N₄ the precursor is taken up by reacting (Mo(CO)₆ → Mo(CO)₅* + CO), at about 10^-6 s⁻¹. Its calculated uptake is at least tenfold faster on Mo(110) by all 3 methods."}}, "run_times": {"about": "Measured hours of all the calculations that this pair draws on, most of which other records share. A card is a GPU.", "programs": ["dft", "dft", "PET-MAD-S 1.6.0", "simple-dftd3 1.7"], "r²SCAN+rVV10": {"core_hours": 1187.93, "card_hours": 0.51}, "rev-vdW-DF2": {"core_hours": 186.77}, "optB88-vdW": {"core_hours": 192.68}, "HSE06-D3(BJ)": {"core_hours": 1.83, "card_hours": 0.1}, "ωB97M-V": {"core_hours": 4.32, "card_hours": 0.19}, "searches, and other runs": {"core_hours": 416.88, "card_hours": 0.25}}}